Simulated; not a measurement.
{"formula": "Na3Si17", "space_group": "Fd-3m", "property": "band gap", "method": {"name": "HSE06, without phonons or spin–orbit coupling", "program": "dft", "known_error": "In our tests HSE06 closed several narrow gaps, of up to 0.3 eV, and an optical one of 0.75 eV. A zero can also be false where the real crystal has a lower symmetry."}, "structure": {"origin_choice": 2, "cell": {"a": 14.716}, "sites": [["Na", "8a", 0.125, 0.125, 0.125], ["Na", "16d", 0.5, 0.5, 0.5], ["Si", "8b", 0.375, 0.375, 0.375], ["Si", "32e", 0.2821, 0.2821, 0.2821], ["Si", "96g", 0.0674, 0.0674, 0.8712]], "relaxed_in": "r²SCAN", "starting_structure": "a measured one from the Crystallography Open Database"}, "values": {"band_gap_eV": 0.0}, "measured": ["Measured: band gap 0 eV (metallic, no gap)."], "ground_state": {"method": "r²SCAN", "program": "dft", "energy_above_hull_meV_per_atom": 21, "band_gap_eV": 0.0, "magnetic_order": "none"}, "notes_on_the_results": {"notes": ["The remaining notes are on the crystal's structure and ground state.", "The ground state's Fermi level lies about 0.8 eV above a gap of about 1.0 eV, with 6 electrons between them for every 40 atoms."]}, "run_times": {"this_property": ["HSE06 single point with band energies (40 atoms, 3×3×3 k-mesh, bands at 9 k-points): 5.6 min on 32 vCPUs (AMD EPYC)."]}}